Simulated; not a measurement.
{"formula": "Ca3Pd7In2", "space_group": "R-3m", "property": "optical response and colour of a metal", "method": {"name": "r²SCAN", "program": "dft", "known_error": "In our tests on 21 metals, its reflectance near 633 nm missed the measured one by 4 percentage points in the median, but by 19 to 28 in copper, TiN and AuAl₂, and in an earlier test by 38 in VN."}, "notes": ["The spectrum is that of independent particles, without local fields or spin–orbit coupling. The free electrons' damping isn't calculated, but taken as 0.1 eV. The transitions between bands are smeared by 0.1 eV, and their lifetimes, which would smooth peaks and dips, are left out.", "A reflectance is a flat surface's at normal incidence, and the colour is that of its mirror reflection in daylight. They and ε are means over polarisations. The film is free-standing and has that mean ε, and the sunlight is AM1.5G. The sphere is far smaller than the wavelength, and a value for a range is a mean over photon energy.", "The lowest plasmon is taken as the first energy at which ε₁ rises through zero with an ε₂ under 2, or under 5 if that zero is sharp. The strongest peak of energy loss can lie far higher. Over 8 eV ε₁ often grazes zero, so the plasmon can be many eV wide, and another zero could have counted. Its energy hasn't been tested against measurement."], "values": {"unscreened_plasma_energy_of_free_electrons_eV": 3.47, "least_unscreened_plasma_energy_over_polarisations_eV": 3.0, "polarisation_of_plasmon_and_onset": "along c", "lowest_plasmon_eV": 8.42, "interband_onset_eV": null, "reflectance_percent": {"450 nm": 55, "550 nm": 60, "633 nm": 59, "650 nm": 60}, "permittivity_at_633_nm": {"ε1": -5.9, "ε2": 16}, "interband_ε2": {"0.5 eV": 82, "0.75 eV": 55, "1 eV": 39, "1.25 eV": 27, "1.5 eV": 19, "2 eV": 16, "3 eV": 8.4, "5 eV": 4.7}, "plasmonic_quality_−ε1/ε2_at_633_nm": 0.37, "colour_CIELAB": {"L*": 81, "a*": -1, "b*": 4, "C*": 4}, "sunlight_absorbed_by_an_opaque_piece_percent": 37, "daylight_through_a_10_nm_film_percent": 29, "width_of_hyperbolic_range_eV": 0.0, "absorption_of_a_small_sphere_in_water_um2_per_um3": {"400 to 700 nm": 22, "700 to 1350 nm": 5.3}, "mean_interband_ε2_from_800_to_2500_nm": 41}, "structure": {"cell": {"a": 5.624, "c": 25.78}, "sites": [["Ca", "3a", 0, 0, 0], ["Ca", "6c", 0, 0, 0.14], ["Pd", "3b", 0, 0, 0.5], ["Pd", "18h", 0.1658, 0.8342, 0.2497], ["In", "6c", 0, 0, 0.3335]], "relaxed_in": "r²SCAN", "starting_structure": "a calculated one from the Alexandria database"}, "ground_state": {"method": "r²SCAN", "program": "dft", "energy_above_hull_meV_per_atom": 46, "magnetic_order": "none"}, "notes_on_the_results": {"notes": ["The free electrons' plasma energy is 3.47 eV (3.0 across c and 4.3 along c). The plasmon is given for light polarised along c, where the crystal conducts best. With the transitions between bands, the lowest plasmon lies at 8.42 eV, where that polarisation's ε₁ rises through zero and ε₂, with the free electrons' part, is 1.5.", "For light polarised along c, the ε₂ of the transitions between bands is already over 1 at 0.3 eV, the lowest energy that is looked at, so no onset is given. A clear window, in which it stays under 1 just above the plasmon, is looked for only where the plasmon lies under 5 eV.", "At 633 nm, by axis, ε is −2.9 + 17i across c and −12 + 13i along c. Depending on the polarisation, it reflects 55% across c and 69% along c, a contrast of 14 points.", "The absorption of a small sphere of it in water has no strong, clear peak between 0.5 and 5 eV, but rises to 89 μm² per μm³ by 5 eV. The sphere's plasmon needs ε₁ near −3.5 and a small ε₂."]}, "run_times": {"this_property": ["r²SCAN single point with independent-particle optics (12 atoms, 256 k-points, 211 bands, k·p interpolation between the k-points): 2.8 min on 4 vCPUs (AMD EPYC)."]}}